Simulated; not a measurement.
{"formula": "LaCuOSe", "space_group": "P4/nmm", "property": "vacancy", "of": {"defect": "Cu vacancy", "charge": 0}, "method": {"name": "r²SCAN supercell, relaxed in a fixed cell", "program": "dft", "known_error": "In 25 pure metals the vacancy's energy was 0.3 eV from the measured one on average and up to 1.1 eV off, and five vacancies other than O's in compounds with a gap were 0.2 to 1.1 eV too low; no alloy or metallic compound was checked, and of magnetic compounds only two oxides, whose O vacancies were 0.3 and 0.9 eV too high."}, "notes": ["It is in a supercell of 64 atoms that repeats every 11.5 Å.", "In the compound the chemical potential of Cu is at most its element's, and wherever it is lower, the vacancy costs less by as much.", "This functional tends to spread holes that may really be localised, with a distortion and a deep level, and no starting structure was made to localise a single one.", "Only the neutral defect was calculated, though in a crystal with a gap a charged one may cost less.", "The remaining notes are on the crystal's structure and ground state.", "r²SCAN puts Cu's and Ag's filled d levels too high, so such a compound's gap is typically 0.6 to 1.1 eV too narrow, and can close."], "caution": "Some of these results are doubtful; see the notes after them.", "values": {"formation_energy_with_its_atom_put_in_its_element_eV": 0.04, "the_same_with_no_atom_moved_eV": 0.13, "element_as": "fcc Cu (space group Fm-3m)", "change_of_net_moment_muB": null}, "structure": {"origin_choice": 2, "cell": {"a": 4.057, "c": 8.815}, "sites": [["La", "2c", 0.25, 0.25, 0.3596], ["Cu", "2a", 0.75, 0.25, 0], ["O", "2b", 0.75, 0.25, 0.5], ["Se", "2c", 0.25, 0.25, 0.8331]], "relaxed_in": "r²SCAN", "starting_structure": "a measured one from the Crystallography Open Database"}, "ground_state": {"method": "r²SCAN", "program": "dft", "energy_above_hull_meV_per_atom": 0, "magnetic_order": "none"}, "notes_on_the_results": {"notes": ["Relaxing moves the nearest atoms: 4 Se by 0.02 Å outwards; 4 Cu by 0.05 Å inwards.", "It has no moment in this cell, where both spins share an odd number of electrons equally, though a lone vacancy would have at least one unpaired. The crystal's gap in r²SCAN is 1.84 eV, and the vacancy leaves 1.0 holes in the valence band or near it. Electrons or holes crowd the band of so small a cell, and an estimate of that, 0.05 eV, has been taken off the energy.", "A learned potential (PET-OMat) gave DFT its first guess, and found no other low minimum by pushing the atoms around this vacancy."]}, "run_times": {"this_property": ["The learned potential PET-OMat, relaxations of a supercell with a vacancy (63 atoms, 1 defect position): 32 s on 16 vCPUs (AMD EPYC).", "r²SCAN relaxation in a fixed cell, 2 runs (2×2×2 k-mesh, 4 steps): 20 s (63 atoms) and 21 s (64 atoms) on 16 vCPUs (AMD EPYC).", "r²SCAN single point, 3 runs (63 atoms): from 23 s to 34 s (both of those: 2×2×2 k-mesh, spin-polarised) on 16 vCPUs (AMD EPYC), summing to 82 s.", "r²SCAN single point, 2 runs: 7 s (8 atoms, 128 k-points) and 34 s (63 atoms, 2×2×2 k-mesh) on 4 vCPUs (AMD EPYC).", "r²SCAN single point (8 atoms, 64 k-points): 8 s on 4 vCPUs (AMD EPYC).", "Together these used 45 vCPU-minutes.", "Its runs, timed or not, include those on the perfect crystal, but not any shared ones behind its element's energy."]}}